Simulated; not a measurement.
{"material": "amorphous SiO₂/largely crystalline HfO₂ with an oxide layer of 50% Dy and 50% Gd, at 3.6×10¹⁴ cations/cm²", "family": "thinner and thicker dipole layers between amorphous silica and largely crystalline hafnia", "design": {"dopant": "Dy", "codopant": "Gd", "share": 50, "cations": 4}, "added_cations_1e14_per_cm2": {"Dy": 1.81, "Gd": 1.81}, "method": "Learned potentials made this structure. NEP89 quenched the two films, and PET-MAD relaxed them, and then, with every mass set to 25 u, melted the middle of the stack at 5000 K, held it at 3200 K for 4.5 ps, cooled it to 1400 K in 9 ps and then to 100 K, and relaxed it. r²SCAN in VASP at 420 eV (PAW, Γ point, dipole correction) then relaxed it for up to 12 steps, towards 0.12 eV/Å. Atoms tagged 0 stayed where the potentials put them, and those tagged 2 moved as one body. A threshold shift is the vacuum step of a blank, which is the same stack with a layer of HfO₂, less this stack's. The learned potential is poor for open 4f shells, so it melted Y in place of Dy, and only the DFT relaxation tells the two apart. There Dy is trivalent, with its 4f electrons held in the core, so their levels are left out of the gap. The learned potential is poor for open 4f shells, so it melted Y in place of Gd, and only the DFT relaxation tells the two apart. There Gd is trivalent, with its 4f electrons held in the core, so their levels are left out of the gap. Our DFT code has no PAW file of Eu, Gd or Yb with 4f in the core, so VASP calculated these cells. The undoped ones are our DFT code's. The blank's layer has as many cations as this one. What HSE06 adds to the blank is taken from a blank with eight. No cell was tested for whether bonds still join the silica to the hafnia.", "check_against_measurements": "At this dose the method failed its check. With La, Al and Y, mean shifts from the blank were 0.165 V off, where predicting no shift gives 0.166, though the three came out in the measured order. From the stack with no layer, which wasn't the check's zero, they were 0.05 V off. The measured values were interpolated or scaled from other doses, and the other elements and quantities are unchecked at this one. Measured with Dy alone, in other stacks: about −0.25 V from a 1 nm cap, of which an unknown share reached the interface (Van Elshocht et al., Journal of Vacuum Science and Technology B 27, 209, 2009). Measured with Gd alone, in other stacks: about −0.35 V from a cap of unknown dose, though +0.11 V without the gate's silicon overlayer (Caraveo-Frescas et al., Applied Physics Letters, 2012).", "limits": "There is no silicon channel, gate metal or fixed charge, and the layer was put at the interface by hand. The potentials have no explicit long-range electrostatics. PET-MAD's energies favour large dipoles more than r²SCAN's do, so it probably exaggerates differences between layers. The slab's free faces can set its gap. The melt's height is fixed by an assumed volume for each oxide, which the added thickness mostly repeats.", "note": "This is one small glass. Its step scatters from glass to glass by 0.6 to 1.2 V, depending on the layer, so only the mean of many is a prediction. A state's shares are of its weight inside VASP's PAW spheres, and another division would give other shares.", "caution": "Some of these results are doubtful; see the notes after them.", "zero_of_the_shifts": "The blank only adds HfO₂ to HfO₂, which should shift nothing, yet its vacuum step lies 0.21 ± 0.05 V from that of the stack with no layer, for an unknown cause. So the zero of these shifts is unsure by about that much, and those from the blank were mostly more negative than the measured ones.", "threshold_shift_of_all_cells_V": {"mean": -0.305, "standard_error": 0.072, "cells": 127, "mean_from_the_stack_with_no_layer": -0.09}, "r2SCAN": {"vacuum_step_hafnia_less_silica_eV": -0.347, "slab_gap_eV": 4.38, "highest_filled_state_shares": {"O": 0.86, "Si": 0.0, "Hf": 0.06, "Dy": 0.07, "Gd": 0.0}, "lowest_empty_state_shares": {"O": 0.37, "Si": 0.2, "Hf": 0.22, "Dy": 0.05, "Gd": 0.16}, "threshold_shift_V": -0.881, "largest_force_left_eV_per_angstrom": 0.215, "dopants": {"Dy": {"effective_coordination_number": 4.34, "oxygen_bond_angstrom": 2.211, "share_of_its_oxygens_on_Si": 0.5, "share_of_its_oxygens_on_Hf": 0.5}, "Gd": {"effective_coordination_number": 6.07, "oxygen_bond_angstrom": 2.321, "share_of_its_oxygens_on_Si": 0.64, "share_of_its_oxygens_on_Hf": 0.5}}, "Si_O_Si_bridges": 42, "oxygens_on_one_Si": 12, "O_O_bonds": 0}, "structure_from_the_learned_potentials": {"cell_angstrom": [10.5, 10.5, 28.0], "elements": "O Si Si O O O Si O O O O Si O Si Si O Si Si O O O Si Si O O O O O O O O O Si O O O Si Si O O O Si O O O O Si O Si O Si O O O O Si O O Si Si O O Si Si O O Si O Si O O O Hf O O Hf O O Hf O O O Hf Hf Hf O O Hf O O Hf O O Hf O O O Hf O O O O O O Hf Hf O O O O O O O O O O O Hf Hf O O O O O O Hf Hf O O Hf O O Hf Hf Hf O O O O Hf O Hf Hf Hf Dy O Gd Gd O O O O O Dy", "tags": "1101111001111010111110111011011110010100000000110000011001111100100100001221221122211221221112221111111221112112122212211121221222112222211112211111111111", "positions_angstrom": [[1.845, 2.681, 9.584], [1.965, 8.29, 9.413], [0.545, 3.571, 8.887], [0.336, 4.471, 14.919], [0.038, 4.477, 10.106], [7.324, 6.371, 14.52], [5.554, 3.794, 11.603], [4.433, 6.752, 5.3], [5.133, 9.379, 5.796], [7.671, 9.042, 9.88], [4.886, 5.598, 9.509], [8.019, 7.796, 10.824], [8.293, 10.002, 14.765], [8.955, 9.348, 6.936], [5.743, 2.107, 14.074], [5.259, 4.156, 5.356], [2.601, 8.165, 13.561], [10.384, 9.334, 11.448], [3.442, 9.072, 12.457], [4.55, 1.975, 9.52], [6.938, 7.146, 11.794], [8.358, 6.497, 8.19], [3.653, 10.088, 11.223], [3.631, 7.217, 14.457], [3.914, 3.655, 11.281], [4.256, 7.725, 7.737], [8.717, 6.659, 9.802], [9.252, 8.173, 11.828], [6.817, 6.023, 8.114], [5.894, 2.46, 12.477], [0.266, 4.054, 18.274], [4.263, 2.53, 14.684], [5.638, 0.76, 9.466], [9.848, 2.943, 7.912], [9.446, 10.3, 8.15], [3.009, 1.082, 11.4], [4.066, 5.213, 5.734], [3.237, 2.388, 10.428], [5.896, 3.523, 7.766], [5.955, 1.586, 5.84], [10.474, 4.151, 5.623], [6.244, 3.152, 6.22], [1.408, 8.662, 7.973], [2.59, 8.597, 5.732], [10.284, 9.016, 6.011], [8.441, 7.936, 7.51], [7.234, 5.99, 12.958], [5.86, 0.479, 14.19], [6.064, 0.06, 6.454], [7.864, 3.404, 6.034], [1.165, 8.214, 6.44], [2.559, 4.74, 5.286], [1.379, 4.453, 7.789], [7.285, 1.02, 9.544], [9.638, 0.049, 10.665], [1.242, 4.994, 6.238], [0.971, 6.608, 6.269], [2.552, 6.76, 9.404], [6.808, 10.188, 15.265], [8.5, 10.434, 9.52], [5.2, 10.272, 10.696], [6.521, 3.977, 10.245], [9.262, 3.897, 6.698], [3.867, 6.323, 8.527], [2.949, 9.425, 9.91], [5.434, 0.229, 7.954], [4.122, 8.143, 6.139], [0.701, 8.25, 10.449], [6.134, 4.733, 8.827], [9.126, 5.378, 7.34], [7.634, 10.082, 6.297], [3.843, 5.244, 7.333], [0.222, 2.893, 16.344], [5.565, 7.671, 20.897], [5.564, 10.394, 20.704], [7.347, 2.611, 16.973], [9.065, 7.671, 20.896], [7.317, 5.185, 22.658], [9.172, 5.702, 15.114], [5.62, 6.128, 17.012], [9.067, 10.394, 20.704], [0.314, 2.744, 22.708], [9.065, 3.892, 22.285], [9.016, 5.132, 18.486], [3.716, 2.264, 16.557], [3.814, 5.185, 22.659], [9.063, 2.42, 20.896], [0.354, 7.757, 17.215], [3.814, 7.993, 22.711], [7.314, 2.743, 22.714], [6.844, 7.663, 17.366], [8.829, 6.708, 17.074], [7.52, 9.228, 18.468], [9.066, 9.141, 22.287], [0.315, 7.993, 22.71], [0.316, 10.436, 22.661], [6.122, 8.786, 15.758], [1.986, 5.21, 18.41], [5.259, 3.138, 17.53], [0.304, 0.85, 19.143], [7.231, 6.37, 19.073], [8.812, 4.187, 16.476], [8.85, 5.518, 12.827], [0.314, 5.186, 22.659], [2.066, 3.891, 22.285], [8.978, 0.166, 18.488], [5.082, 8.573, 18.18], [3.894, 1.082, 19.138], [7.315, 10.434, 22.661], [3.803, 5.761, 19.066], [2.566, 4.057, 16.721], [9.067, 5.145, 20.701], [1.971, 8.962, 17.801], [2.066, 10.394, 20.704], [5.566, 5.145, 20.703], [5.566, 2.42, 20.898], [7.25, 1.238, 19.042], [5.566, 3.892, 22.286], [7.314, 6.556, 21.185], [9.96, 9.517, 17.091], [5.995, 4.984, 12.622], [0.23, 1.677, 14.89], [2.066, 2.419, 20.896], [0.318, 6.539, 18.934], [3.815, 2.744, 22.712], [3.815, 1.305, 21.187], [5.624, 4.961, 18.568], [7.316, 7.993, 22.713], [2.064, 5.145, 20.702], [2.065, 9.141, 22.286], [7.447, 3.893, 18.603], [9.167, 1.748, 17.195], [0.314, 6.555, 21.184], [5.566, 9.141, 22.287], [0.314, 1.305, 21.186], [2.064, 7.671, 20.894], [3.815, 10.435, 22.662], [6.682, 0.628, 16.669], [4.03, 0.234, 16.893], [2.126, 0.268, 18.512], [2.056, 9.088, 14.814], [7.314, 1.305, 21.187], [3.814, 6.556, 21.185], [5.614, 10.46, 18.458], [2.194, 5.601, 14.982], [0.087, 7.118, 15.3], [3.749, 8.506, 16.35], [0.074, 6.085, 11.504], [6.856, 2.816, 15.025], [2.108, 6.597, 16.928], [1.64, 6.95, 12.915], [1.801, 1.676, 17.104], [0.653, 9.81, 12.701], [10.451, 10.134, 14.758]]}, "structure_after_r2SCAN": {"cell_angstrom": [10.5, 10.5, 28.0], "elements": "O Si Si O O O Si O O O O Si O Si Si O Si Si O O O Si Si O O O O O O O O O Si O O O Si Si O O O Si O O O O Si O Si O Si O O O O Si O O Si Si O O Si Si O O Si O Si O O O Hf O O Hf O O Hf O O O Hf Hf Hf O O Hf O O Hf O O Hf O O O Hf O O O O O O Hf Hf O O O O O O O O O O O Hf Hf O O O O O O Hf Hf O O Hf O O Hf Hf Hf O O O O Hf O Hf Hf Hf Dy O Gd Gd O O O O O Dy", "tags": "1101111001111010111110111011011110010100000000110000011001111100100100001221221122211221221112221111111221112112122212211121221222112222211112211111111111", "positions_angstrom": [[1.836, 2.678, 9.577], [1.942, 8.276, 9.413], [0.545, 3.571, 8.887], [0.628, 4.502, 14.554], [0.001, 4.462, 10.08], [7.39, 6.379, 14.461], [5.543, 3.826, 11.505], [4.433, 6.752, 5.3], [5.133, 9.379, 5.796], [7.66, 9.065, 9.869], [4.881, 5.593, 9.51], [7.984, 7.811, 10.814], [8.447, 9.912, 14.464], [8.955, 9.348, 6.936], [5.851, 1.967, 13.74], [5.259, 4.156, 5.356], [2.668, 7.937, 13.392], [10.375, 9.301, 11.395], [3.476, 9.046, 12.448], [4.541, 1.985, 9.49], [6.873, 7.162, 11.756], [8.358, 6.497, 8.19], [3.641, 10.081, 11.231], [3.805, 6.95, 14.093], [3.893, 3.686, 11.22], [4.256, 7.725, 7.737], [8.686, 6.674, 9.798], [9.216, 8.185, 11.819], [6.817, 6.023, 8.114], [5.94, 2.422, 12.18], [0.398, 3.844, 17.824], [4.38, 2.319, 14.406], [5.631, 0.768, 9.465], [9.848, 2.943, 7.912], [9.446, 10.3, 8.15], [3.022, 1.092, 11.396], [4.066, 5.213, 5.734], [3.227, 2.382, 10.403], [5.896, 3.523, 7.766], [5.955, 1.586, 5.84], [10.474, 4.151, 5.623], [6.244, 3.152, 6.22], [1.408, 8.662, 7.973], [2.59, 8.597, 5.732], [10.284, 9.016, 6.011], [8.441, 7.936, 7.51], [7.145, 5.999, 12.909], [6.052, 0.351, 13.662], [6.064, 0.06, 6.454], [7.864, 3.404, 6.034], [1.165, 8.214, 6.44], [2.559, 4.74, 5.286], [1.379, 4.453, 7.789], [7.278, 1.04, 9.528], [9.632, 0.052, 10.667], [1.242, 4.994, 6.238], [0.971, 6.608, 6.269], [2.548, 6.755, 9.39], [6.906, 10.069, 14.81], [8.495, 10.456, 9.52], [5.175, 10.264, 10.664], [6.572, 4.027, 10.222], [9.262, 3.897, 6.698], [3.867, 6.323, 8.527], [2.89, 9.425, 9.939], [5.434, 0.229, 7.954], [4.122, 8.143, 6.139], [0.615, 8.2, 10.362], [6.134, 4.733, 8.827], [9.126, 5.378, 7.34], [7.634, 10.082, 6.297], [3.843, 5.244, 7.333], [0.412, 2.771, 15.854], [5.694, 7.533, 20.3], [5.693, 10.256, 20.107], [7.498, 2.459, 16.535], [9.193, 7.532, 20.299], [7.445, 5.046, 22.062], [9.348, 5.583, 14.703], [5.63, 6.053, 16.45], [9.196, 10.256, 20.108], [0.443, 2.606, 22.112], [9.193, 3.754, 21.689], [9.184, 4.965, 17.974], [3.864, 1.925, 16.289], [3.942, 5.047, 22.062], [9.192, 2.282, 20.299], [0.62, 7.578, 16.539], [3.943, 7.855, 22.114], [7.443, 2.605, 22.117], [7.093, 7.435, 16.67], [9.077, 6.527, 16.619], [7.757, 9.105, 17.632], [9.195, 9.003, 21.69], [0.444, 7.855, 22.113], [0.444, 10.297, 22.064], [6.207, 8.67, 15.251], [2.085, 5.008, 17.915], [5.381, 3.047, 17.058], [0.474, 0.749, 18.585], [7.356, 6.24, 18.458], [9.018, 3.993, 16.014], [8.712, 5.432, 12.648], [0.442, 5.047, 22.062], [2.194, 3.753, 21.688], [9.176, 0.014, 17.954], [5.42, 8.325, 17.762], [3.94, 1.022, 18.497], [7.443, 10.296, 22.064], [3.911, 5.663, 18.475], [2.671, 3.69, 16.341], [9.195, 5.006, 20.104], [2.219, 8.55, 17.511], [2.194, 10.255, 20.107], [5.694, 5.007, 20.106], [5.694, 2.282, 20.301], [7.413, 1.066, 18.464], [5.694, 3.753, 21.689], [7.443, 6.418, 20.588], [10.38, 9.405, 16.72], [5.895, 4.986, 12.603], [0.331, 1.759, 14.277], [2.194, 2.281, 20.299], [0.502, 6.354, 18.351], [3.944, 2.606, 22.115], [3.943, 1.166, 20.59], [5.742, 4.858, 18.003], [7.444, 7.854, 22.116], [2.193, 5.006, 20.106], [2.194, 9.002, 21.69], [7.574, 3.777, 18.086], [9.313, 1.515, 16.594], [0.443, 6.417, 20.588], [5.694, 9.003, 21.69], [0.442, 1.167, 20.589], [2.193, 7.533, 20.297], [3.943, 10.297, 22.065], [6.634, 0.573, 16.142], [4.126, -0.148, 16.487], [2.215, -0.053, 17.95], [2.041, 8.677, 14.738], [7.443, 1.167, 20.59], [3.943, 6.418, 20.588], [5.788, 10.214, 17.912], [2.725, 5.076, 14.49], [-0.091, 7.198, 14.677], [3.964, 8.021, 16.118], [0.065, 6.062, 11.462], [6.982, 2.721, 14.617], [2.195, 6.228, 16.276], [1.808, 6.751, 12.626], [1.882, 1.283, 16.439], [0.815, 9.705, 12.556], [10.59, 10.195, 14.545]]}, "notes_on_the_results": {"known_limit": "Where our DFT code holds a lanthanide's 4f shell in the core, it uses pslibrary's PAW files with an added f projector. That projector was set by agreement with VASP, so a repeat in VASP isn't wholly independent. "}, "run_times": ["melt and quench of 2 cells with the learned potential PET-MAD, 64 runs (154 atoms): 1,922 to 4,210 s each on 4 vCPUs (AMD EPYC, Intel Xeon).", "r²SCAN relaxation in VASP, 128 runs (154 atoms): 624 to 10,352 s each on 16 vCPUs (AMD EPYC, Intel Xeon).", "HSE06 single point in VASP, 4 runs (154 atoms): 999 to 1,909 s each on 16 vCPUs (AMD EPYC, Intel Xeon)."]}